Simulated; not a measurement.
{"formula": "NaVTeO5", "space_group": "P2_1/c", "property": "electronic permittivity and Born charges", "method": {"name": "HSE06 perturbation theory, with the ions held, on the structure from r²SCAN", "program": "dft", "known_error": "In our tests of HSE06 on 19 crystals without moments, the electronic permittivity was typically 2% from the measured one, and at worst 35% too low."}, "notes": ["The indices and the reflectance, at normal incidence, hold well below the gap and above the vibrations, and the polarisability is by Clausius and Mossotti's relation. A single permittivity is a mean over directions, and the single index and the reflectance follow from the mean electronic permittivity. The principal indices are listed lowest first, and the birefringence is their spread.", "Tensors have x along a and y in the plane of a and b, and a Born tensor is that of the atom at its site's listed position, with a row for each direction of the field. An element's sites are numbered in the structure's order.", "The structure's stability wasn't tested in HSE06.", "The values leave out spin–orbit coupling.", "The remaining notes are on the crystal's structure and ground state.", "In a chromate or an alkali metal's vanadate, the gap in r²SCAN can be too wide, as four were by 15 to 23% in our tests."], "values": {"electronic_permittivity": 3.71, "refractive_index": 1.93, "principal_refractive_indices": [1.854, 1.886, 2.032], "birefringence": 0.178, "reflectance_below_the_gap": 0.1, "electronic_polarisability_Å3_per_formula_unit": 12.5, "electronic_permittivity_tensor": [[3.57, 0, 0.27], [0, 3.56, 0], [0.27, 0, 3.99]], "born_charges_e": [{"site": "Na", "mean": 1.3, "tensor": [[1.49, -0.03, 0.07], [-0.08, 1.33, 0.07], [-0.06, -0.01, 1.07]]}, {"site": "V", "mean": 3.7, "tensor": [[2.96, -0.56, 0.1], [-0.43, 3.65, -0.07], [0.36, -0.2, 4.49]]}, {"site": "Te", "mean": 4.65, "tensor": [[5.03, 0.18, 0.93], [-1.13, 3.73, 0.18], [0.84, 0.14, 5.19]]}, {"site": "O1", "mean": -1.93, "tensor": [[-2.71, 0.77, -0.69], [0.23, -1.66, 0.17], [-1.25, 0.72, -1.42]]}, {"site": "O2", "mean": -1.79, "tensor": [[-1.86, 0.98, 0.48], [1.03, -2.35, -0.27], [0.44, -0.31, -1.15]]}, {"site": "O3", "mean": -2.13, "tensor": [[-1.02, -0.28, -0.24], [0.04, -1.09, -1.15], [0.02, -0.72, -4.28]]}, {"site": "O4", "mean": -2.51, "tensor": [[-2.21, 1.32, -0.87], [1.2, -2.31, 1.51], [-0.75, 1.65, -3.02]]}, {"site": "O5", "mean": -1.28, "tensor": [[-1.68, 0.63, 0.22], [0.76, -1.28, -0.18], [0.41, -0.25, -0.89]]}]}, "structure": {"cell": {"a": 5.823, "b": 11.458, "c": 6.817, "beta": 103.19}, "sites": [["Na", "4e", 0.1758, 0.2143, 0.1804], ["V", "4e", 0.3289, 0.6228, 0.5878], ["Te", "4e", 0.2409, 0.5617, 0.0956], ["O", "4e", 0.124, 0.0913, 0.5198], ["O", "4e", 0.1405, 0.71, 0.6661], ["O", "4e", 0.1653, 0.5561, 0.3561], ["O", "4e", 0.4362, 0.5154, 0.7735], ["O", "4e", 0.4527, 0.2004, 0.9579]], "relaxed_in": "r²SCAN", "starting_structure": "a measured one from the Crystallography Open Database"}, "ground_state": {"method": "r²SCAN", "program": "dft", "energy_above_hull_meV_per_atom": 0, "magnetic_order": "none"}, "run_times": {"this_property": ["HSE06 single point (32 atoms, 8 k-points): 30 s on 16 vCPUs (Intel Xeon).", "HSE06 DFPT permittivity and Born charges with their ground state (32 atoms, 8 k-points, further k-points of its own for the field's response): 2.6 min on 16 vCPUs (Intel Xeon).", "Together these used 49 vCPU-minutes."]}}